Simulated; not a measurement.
{"formula": "CaMgAg4", "space_group": "F-43m", "property": "orbital make-up of the electronic states", "method": {"name": "r²SCAN, with Löwdin's projections of the states", "program": "our DFT code", "known_error": "In our tests on 61 crystals, our DFT code and VASP agreed within 0.05 eV on a centre and 1 point on a share nine times in ten, but another choice of orbitals often changes a share by 10 to 60% of itself, and typically moves a centre by 0.1 eV, or by 0.3 for an early metal's d and 0.7 for a metal's p."}, "notes": ["Our DFT code projects the states on free atoms' orbitals, made orthogonal by Löwdin's method, and our own script averages over energy, so counts and shares are approximate.", "A shell's centre is the mean energy of the middle 80% of its filled states, over all its element's atoms, and its marks are the means around their 10% and 90% points. Its count includes its share of the bonds, so a formally empty shell has one too.", "Energies are from the Fermi level, and states are counted down to −12 eV. A shell may have gaps between its marks, so its centre is a mean and needn't be a level. Weight in a distant band can pull a mark far out, and the centre too.", "Densities of states are of both spins, and are converged to about 5%, except beside narrow peaks and in dips. Those at the Fermi level are averaged over about 0.1 eV, so beside a steep edge they take in its tail.", "The empty d shell of Ca is projected on for the shares, and not for the counts.", "The d shell of Ca is wide enough to take in part of the neighbours' states, so its weight at the Fermi level can be too high."], "caution": "Some of these results are doubtful; see the notes after them.", "values": {"filled_shells": {"Ag 4d": {"electrons_per_atom": 9.9, "centre_eV": -4.94, "lower_mark_eV": -6.1, "upper_mark_eV": -3.8}}, "states_at_the_fermi_level_per_eV_per_atom": 0.47, "mean_states_per_eV_per_atom_in_ranges_from_the_fermi_level": {"−1.5 to 0 eV": 0.32, "−0.3 to 0 eV": 0.45, "0 to 0.3 eV": 0.44, "0 to 1.5 eV": 0.32}, "shares_at_the_fermi_level_percent": {"Ca 3d": 28, "Ag 4d": 8, "the rest": 65}, "states_at_the_fermi_level_per_eV_per_atom_of_its_element": {"Ca 3d": 0.79, "Ag 4d": 0.053}}, "structure": {"cell": {"a": 7.901}, "sites": [["Ca", "4a", 0, 0, 0], ["Mg", "4c", 0.25, 0.25, 0.25], ["Ag", "16e", 0.6246, 0.6246, 0.6246]], "relaxed_in": "r²SCAN", "starting_structure": "a calculated one from the Alexandria database"}, "ground_state": {"method": "r²SCAN", "program": "our DFT code", "energy_above_hull_meV_per_atom": 31, "magnetic_order": "none"}, "notes_on_the_results": {"notes": ["Within 1.5 eV of the Fermi level the density of states, per eV and atom and averaged over about 0.1 eV, is highest (0.50) at +0.45 eV. It stays above half of that from −1.13 to +0.68 eV. Within 1.5 eV of the Fermi level it is lowest (0.11) at +1.05 eV.", "The rest of the states lies in shells that aren't named, such as most elements' outer s, or in no orbital, as between the atoms. At the Fermi level it is so large that the named shells are a poor description. Most metals' empty p shells aren't projected on, so their neighbours' counts and shares take in part of that weight."]}, "run_times": {"this_property": ["Our DFT code, r²SCAN single point with density of states, 2 runs (6 atoms, 8×8×8 k-mesh, 15×15×15 k-mesh for the density of states): 33 to 37 s each on 4 vCPUs (Intel Xeon).", "Of these, the runs added for the analysis of the shells (methods run: r²SCAN) used 2.2 vCPU-minutes.", "Of these, the runs added for the analysis of the Fermi level (methods run: r²SCAN) used 2.5 vCPU-minutes.", "A calculation may also rest on runs that weren't added for it."]}}